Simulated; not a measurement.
{"formula": "Hf3ZrCo2", "space_group": "Fmm2", "property": "orbital make-up of the electronic states", "method": {"name": "r²SCAN, with Löwdin's projections of the states", "program": "our DFT code", "known_error": "In our tests on 61 crystals, our DFT code and VASP agreed within 0.05 eV on a centre and 1 point on a share nine times in ten, but another choice of orbitals often changes a share by 10 to 60% of itself, and typically moves a centre by 0.1 eV, or by 0.3 for an early metal's d and 0.7 for a metal's p."}, "notes": ["Our DFT code projects the states on free atoms' orbitals, made orthogonal by Löwdin's method, and our own script averages over energy, so counts and shares are approximate.", "A shell's centre is the mean energy of the middle 80% of its filled states, over all its element's atoms, and its marks are the means around their 10% and 90% points. Its count includes its share of the bonds, so a formally empty shell has one too.", "Energies are from the Fermi level, and states are counted down to −12 eV, or −17 for Hf 5d and Zr 4d. A shell may have gaps between its marks, so its centre is a mean and needn't be a level. Weight in a distant band can pull a mark far out, and the centre too.", "Densities of states are of both spins, and are converged to about 5%, except beside narrow peaks and in dips. Those at the Fermi level are averaged over about 0.1 eV, so beside a steep edge they take in its tail.", "The rest of the states lies in shells that aren't named, such as most elements' outer s, or in no orbital, as between the atoms. Most metals' empty p shells aren't projected on, so their neighbours' counts and shares take in part of that weight.", "These states are calculated without spin–orbit coupling, which would split Hf 5d.", "The remaining notes are on the crystal's structure and ground state.", "r²SCAN puts the magnetic metals Cr, Fe and Co too low in energy beside many of their compounds, so one that has been made can seem unstable, most of all where that element is among its competing phases.", "r²SCAN can give a metal moments that are too large, or that the real one lacks, and can choose the wrong order."], "values": {"filled_shells": {"Hf 5d": {"electrons_per_atom": 3.1, "centre_eV": -1.89, "lower_mark_eV": -3.8, "upper_mark_eV": -0.4}, "Zr 4d": {"electrons_per_atom": 3.1, "centre_eV": -1.87, "lower_mark_eV": -3.9, "upper_mark_eV": -0.4}, "Co 3d": {"electrons_per_atom": 7.8, "centre_eV": -2.16, "lower_mark_eV": -3.3, "upper_mark_eV": -1.1}}, "states_at_the_fermi_level_per_eV_per_atom": 0.7, "mean_states_per_eV_per_atom_in_ranges_from_the_fermi_level": {"−1.5 to 0 eV": 1.11, "−0.3 to 0 eV": 0.76, "0 to 0.3 eV": 0.79, "0 to 1.5 eV": 1.08}, "shares_at_the_fermi_level_percent": {"Hf 5d": 47, "Co 3d": 22, "Zr 4d": 16, "the rest": 15}, "states_at_the_fermi_level_per_eV_per_atom_of_its_element": {"Hf 5d": 0.66, "Zr 4d": 0.68, "Co 3d": 0.47}}, "structure": {"cell": {"a": 5.549, "b": 8.88, "c": 8.816}, "sites": [["Hf", "4a", 0, 0, 0], ["Hf", "8c", 0, 0.1761, 0.3245], ["Zr", "4a", 0, 0, 0.6495], ["Co", "8b", 0.25, 0.25, 0.0736]], "relaxed_in": "r²SCAN", "starting_structure": "a calculated one from the Open Quantum Materials Database"}, "ground_state": {"method": "r²SCAN", "program": "our DFT code", "energy_above_hull_meV_per_atom": 84, "magnetic_order": "antiferromagnetic"}, "notes_on_the_results": {"notes": ["Within 1.5 eV of the Fermi level the density of states, per eV and atom and averaged over about 0.1 eV, is highest (2.03) at the lower end of that range. Within 1.5 eV of the Fermi level it is lowest (0.68) at −0.05 eV.", "The remaining notes are on the crystal's structure and ground state.", "Another structure of this formula, one from Alexandria in space group Pmc2_1, lies 15 meV per atom below the crystal."]}, "run_times": {"this_property": ["Our DFT code, r²SCAN single point with density of states (12 atoms, 256 k-points, 1,568-point k-mesh for the density of states, spin-polarised): 2.9 min on 16 vCPUs (AMD EPYC)."]}}